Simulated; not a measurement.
{"formula": "ScMgRh2Ga2", "space_group": "P-3m1", "property": "orbital make-up of the electronic states", "method": {"name": "r²SCAN, with Löwdin's projections of the states", "program": "our DFT code", "known_error": "In our tests on 61 crystals, our DFT code and VASP agreed within 0.05 eV on a centre and 1 point on a share nine times in ten, but another choice of orbitals often changes a share by 10 to 60% of itself, and typically moves a centre by 0.1 eV, or by 0.3 for an early metal's d and 0.7 for a metal's p."}, "notes": ["Our DFT code projects the states on free atoms' orbitals, made orthogonal by Löwdin's method, and our own script averages over energy, so counts and shares are approximate.", "A shell's centre is the mean energy of the middle 80% of its filled states, over all its element's atoms, and its marks are the means around their 10% and 90% points. Its count includes its share of the bonds, so a formally empty shell has one too.", "Energies are from the Fermi level, and states are counted down to −12 eV, or −17 for Sc 3d, Ga 4s and Ga 4p. A shell may have gaps between its marks, so its centre is a mean and needn't be a level. Weight in a distant band can pull a mark far out, and the centre too.", "Densities of states are of both spins, and are converged to about 5%, except beside narrow peaks and in dips. Those at the Fermi level are averaged over about 0.1 eV, so beside a steep edge they take in its tail.", "The rest of the states lies in shells that aren't named, such as most elements' outer s, or in no orbital, as between the atoms. Most metals' empty p shells aren't projected on, so their neighbours' counts and shares take in part of that weight.", "The d shell of Sc is wide enough to take in part of the neighbours' states, so its weight in the filled states and at the Fermi level can be too high."], "values": {"filled_shells": {"Sc 3d": {"electrons_per_atom": 1.9, "centre_eV": -2.16, "lower_mark_eV": -5.8, "upper_mark_eV": -0.5}, "Rh 4d": {"electrons_per_atom": 8.5, "centre_eV": -2.68, "lower_mark_eV": -4.4, "upper_mark_eV": -1.4}, "Ga 4s": {"electrons_per_atom": 1.3, "centre_eV": -7.13, "lower_mark_eV": -8.6, "upper_mark_eV": -2.8}, "Ga 4p": {"electrons_per_atom": 2.4, "centre_eV": -3.27, "lower_mark_eV": -5.7, "upper_mark_eV": -0.9}}, "states_at_the_fermi_level_per_eV_per_atom": 0.25, "mean_states_per_eV_per_atom_in_ranges_from_the_fermi_level": {"−1.5 to 0 eV": 0.46, "−0.3 to 0 eV": 0.26, "0 to 0.3 eV": 0.31, "0 to 1.5 eV": 0.56}, "shares_at_the_fermi_level_percent": {"Rh 4d": 33, "Sc 3d": 26, "Ga 4p": 25, "Ga 4s": 5, "the rest": 10}, "states_at_the_fermi_level_per_eV_per_atom_of_its_element": {"Sc 3d": 0.39, "Rh 4d": 0.25, "Ga 4s": 0.041, "Ga 4p": 0.19}}, "structure": {"cell": {"a": 4.318, "c": 5.859}, "sites": [["Sc", "1a", 0, 0, 0], ["Mg", "1b", 0, 0, 0.5], ["Rh", "2d", "1/3", "2/3", 0.3124], ["Ga", "2d", "1/3", "2/3", 0.7601]], "relaxed_in": "r²SCAN", "starting_structure": "a calculated one from the Alexandria database"}, "ground_state": {"method": "r²SCAN", "program": "our DFT code", "energy_above_hull_meV_per_atom": 61, "magnetic_order": "none"}, "notes_on_the_results": {"notes": ["Within 1.5 eV of the Fermi level the density of states, per eV and atom and averaged over about 0.1 eV, is highest (0.70) at +0.90 eV. Within 1.5 eV of the Fermi level it is lowest (0.25) at −0.05 eV."]}, "run_times": {"this_property": ["Our DFT code, r²SCAN single point with density of states (6 atoms, 600 k-points, 3,564-point k-mesh for the density of states): 12 s on 16 vCPUs (AMD EPYC)."]}}